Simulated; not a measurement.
{"material": "amorphous Si₉₅Ca₅ oxynitride with 90% N", "family": "silicate glasses and oxynitrides", "design": {"base": "Si", "second": "Ca", "second_percent": 5, "third": null, "third_percent": 0, "fourth": null, "fourth_percent": 0, "nitrogen": 90}, "nominal_atomic_percent": {"Ca": 2.13, "N": 51.62, "O": 5.74, "Si": 40.51}, "method": "One cell of this glass, which learned potentials quenched from the melt and DFT then relaxed. One cell's values scatter about the glass's. Springs kept the hot anions from pairing. So fast a quench leaves more disorder than a real glass has, and the composition may really crystallise or unmix. VASP then calculated the cells in r²SCAN+rVV10 at one k-point, without spin. A cell counts as relaxed if no force is over 0.15 eV/Å. A learned potential proposes how the ions follow a strain or a field, and directions in which it slides are pinned. That can leave one cell's modulus a fifth too high. The moduli are Voigt's averages, an upper bound. Neighbours are counted within 1.32 times the cation's usual distance to its three nearest anions, and their means are over the cations. The mean bond length averages each kind of bond's median. The formation energy is from the elements' crystals and molecules, whose runs had their own cutoff and k-meshes, with no correction. The electrons' responses are plain r²SCAN's. The spectrum is of independent electrons on a finer mesh, with the empty bands raised by HSE06's shift. Tauc's line is fitted where α is 30,000 to 200,000 per cm, and no gap is given where it ends well below the cells' lowest transitions. The index is at 633 nm, from ε∞ in a finite field, with that spectrum's dispersion.", "check_against_measurements": {"summary": "Against measurements on dense films and bulk glasses of oxides and oxynitrides, this method's mean error, and its root-mean-square error in a change, were: density 1% low and 5% (45 cases); Young's modulus 18% low and 21% (29 cases); index 1% high and 3% (34 cases); dielectric constant κ 3% low and 37% (76 cases); Tauc gap 13% low and 23% (31 cases, and 1 with no value). Over amorphous materials of all sorts, they were 1% high and 2% for 50 bond lengths, and 1% high and 13% for 53 coordination numbers. No formation energy or thermal conductivity was compared.", "properties": {"density": {"bar": "met", "least_change_taken_as_resolved": "12%"}, "Young's modulus": {"bar": "missed, with an error in a change of 21% (23% among films), against a bar of 11% and 64% for predicting no change", "least_change_taken_as_resolved": "26%"}, "refractive index": {"bar": "missed, with an error in a change of 4.1% among films, against a bar of 3.5% and 19% for predicting no change", "least_change_taken_as_resolved": "7%"}, "dielectric constant κ": {"bar": "missed, with an error in a change of 37% (45% among films), against a bar of 15% and 90% for predicting no change", "least_change_taken_as_resolved": "45%"}, "Tauc gap": {"bar": "missed, with an error in a change of 23%, against a bar of 9% and 39% for predicting no change", "least_change_taken_as_resolved": "26%"}, "mean bond length": {"bar": "missed, with an error in a change of 2.7% among films, against a bar of 2% and 22% for predicting no change", "least_change_taken_as_resolved": "4%"}, "mean coordination number": {"bar": "missed, with an error in a change of 13% (15% among films), against a bar of 10% and 69% for predicting no change", "least_change_taken_as_resolved": "17%"}}}, "atoms_in_the_cell": {"Ca": 3, "N": 52, "O": 5, "Si": 40}, "density_g_per_cm3": 2.992, "youngs_modulus_gpa": 216.613, "mean_coordination": 4.116, "mean_bond_length_angstrom": 1.823, "formation_energy_ev_per_atom": -1.239, "static_dielectric_constant": 9.656, "refractive_index": 2.008, "tauc_gap_ev": 4.342, "bulk_modulus_gpa": 145.92, "shear_modulus_gpa": 86.466, "electronic_dielectric_constant": 3.913, "hse06_gap_between_levels_at_gamma_ev": 4.009, "failures": [], "structure_from_the_learned_potential": {"cubic_cell_side_angstrom": 10.455, "positions_angstrom": {"Ca": [[1.687, 8.037, 7.221], [6.911, 4.902, 6.436], [7.985, 0.986, 6.815]], "N": [[2.264, 6.008, 2.062], [0.394, 1.756, 1.484], [4.276, 4.255, 2.527], [0.371, 5.749, 4.04], [6.03, 9.794, 7.402], [5.081, 1.73, 7.988], [5.049, 5.48, 5.068], [9.566, 3.229, 3.291], [5.244, 7.122, 0.995], [9.89, 9.643, 0.753], [5.26, 4.351, 8.183], [0.476, 2.941, 9.035], [4.65, 2.712, 5.281], [5.258, 9.507, 2.015], [7.329, 5.385, 10.263], [3.519, 5.703, 10.104], [0.387, 4.337, 6.336], [8.769, 0.631, 9.145], [9.163, 8.301, 3.262], [7.437, 2.19, 4.538], [7.002, 3.608, 2.083], [1.094, 9.435, 5.062], [7.534, 7.337, 7.286], [3.423, 0.297, 6.312], [7.557, 7.989, 0.87], [1.413, 1.907, 4.6], [9.889, 0.445, 3.409], [9.863, 8.422, 8.622], [8.96, 9.498, 5.941], [0.528, 5.777, 8.704], [3.227, 0.576, 0.944], [4.8, 8.078, 6.211], [2.072, 3.514, 0.846], [8.572, 5.812, 2.384], [1.207, 0.097, 9.073], [8.715, 4.26, 7.872], [2.709, 7.145, 4.658], [2.466, 8.209, 0.122], [2.554, 4.391, 4.609], [7.125, 2.744, 9.584], [10.362, 7.13, 0.702], [9.304, 3.956, 0.355], [5.624, 0.039, 4.693], [6.162, 0.378, 10.163], [5.343, 7.173, 8.933], [2.326, 2.557, 6.995], [3.121, 10.051, 3.744], [8.529, 5.673, 4.868], [8.099, 1.265, 1.546], [4.12, 9.658, 9.487], [4.713, 2.941, 0.296], [5.183, 1.67, 2.822]], "O": [[6.608, 7.5, 3.449], [2.943, 1.91, 9.296], [3.389, 6.216, 7.259], [10.195, 7.134, 6.411], [1.379, 8.357, 2.587]], "Si": [[10.395, 4.322, 8.044], [7.65, 1.257, 10.28], [4.058, 6.638, 5.688], [1.593, 1.839, 8.452], [8.962, 8.177, 7.003], [9.809, 9.525, 4.465], [2.177, 8.641, 3.953], [6.566, 6.869, 10.327], [4.815, 10.32, 0.588], [5.331, 0.178, 8.677], [0.377, 3.121, 0.365], [7.971, 2.432, 2.938], [4.014, 7.384, 10.296], [0.3, 1.946, 3.268], [9.46, 4.888, 3.503], [4.283, 5.599, 8.552], [6.047, 8.029, 7.476], [5.491, 3.011, 9.144], [2.201, 0.375, 5.004], [3.158, 4.826, 1.194], [1.625, 3.355, 5.628], [8.168, 4.073, 9.409], [9.203, 8.222, 1.457], [2.527, 9.956, 10.115], [10.295, 6.989, 9.478], [10.119, 5.734, 5.609], [5.372, 3.12, 1.882], [4.892, 9.773, 6.028], [5.847, 1.752, 4.452], [3.934, 1.961, 6.7], [3.141, 2.231, 0.405], [6.197, 8.107, 1.986], [4.679, 0.063, 3.233], [4.236, 4.206, 4.341], [8.131, 6.927, 3.648], [9.969, 9.987, 9.479], [8.013, 4.722, 1.251], [9.631, 0.547, 1.701], [2.015, 5.783, 3.775], [1.507, 7.356, 1.324]]}}, "structure_relaxed_by_dft": {"cubic_cell_side_angstrom": 10.443, "positions_angstrom": {"Ca": [[1.685, 7.951, 7.225], [6.903, 4.827, 6.4], [7.97, 0.985, 6.82]], "N": [[2.27, 6.011, 2.062], [0.404, 1.752, 1.479], [4.273, 4.252, 2.519], [0.365, 5.744, 4.046], [6.029, 9.768, 7.408], [5.067, 1.709, 7.988], [5.052, 5.474, 5.061], [9.561, 3.229, 3.278], [5.221, 7.137, 0.976], [9.891, 9.615, 0.752], [5.253, 4.336, 8.165], [0.471, 2.942, 9.015], [4.658, 2.72, 5.285], [5.251, 9.505, 2.027], [7.332, 5.393, 10.25], [3.515, 5.709, 10.079], [0.386, 4.326, 6.329], [8.749, 0.603, 9.131], [9.133, 8.293, 3.274], [7.438, 2.214, 4.537], [6.999, 3.607, 2.071], [1.086, 9.43, 5.061], [7.546, 7.318, 7.278], [3.427, 0.296, 6.314], [7.542, 7.975, 0.877], [1.408, 1.909, 4.602], [9.883, 0.441, 3.402], [9.852, 8.401, 8.617], [8.954, 9.51, 5.952], [0.569, 5.792, 8.672], [3.216, 0.574, 0.936], [4.823, 8.066, 6.186], [2.065, 3.522, 0.847], [8.556, 5.81, 2.39], [1.202, 0.105, 9.067], [8.712, 4.293, 7.861], [2.712, 7.149, 4.645], [2.428, 8.196, 0.125], [2.553, 4.389, 4.599], [7.122, 2.732, 9.552], [10.335, 7.096, 0.709], [9.301, 3.962, 0.346], [5.625, 0.054, 4.702], [6.15, 0.365, 10.157], [5.351, 7.153, 8.902], [2.327, 2.554, 6.986], [3.12, 10.05, 3.749], [8.512, 5.672, 4.866], [8.102, 1.264, 1.533], [4.109, 9.6, 9.498], [4.712, 2.932, 0.292], [5.191, 1.675, 2.823]], "O": [[6.579, 7.492, 3.449], [2.929, 1.944, 9.293], [3.396, 6.216, 7.242], [10.184, 7.145, 6.378], [1.363, 8.352, 2.587]], "Si": [[10.396, 4.336, 8.039], [7.64, 1.246, 10.261], [4.063, 6.64, 5.667], [1.59, 1.837, 8.439], [8.962, 8.177, 7.006], [9.787, 9.515, 4.464], [2.165, 8.644, 3.948], [6.55, 6.867, 10.311], [4.804, 10.306, 0.598], [5.317, 0.156, 8.676], [0.378, 3.12, 0.358], [7.966, 2.427, 2.92], [3.992, 7.411, 10.261], [0.303, 1.941, 3.261], [9.448, 4.885, 3.504], [4.29, 5.596, 8.54], [6.058, 8.007, 7.46], [5.484, 2.997, 9.129], [2.194, 0.374, 5.018], [3.162, 4.835, 1.184], [1.627, 3.36, 5.62], [8.151, 4.074, 9.392], [9.186, 8.199, 1.465], [2.502, 9.934, 10.116], [10.275, 6.963, 9.472], [10.091, 5.722, 5.615], [5.373, 3.124, 1.875], [4.89, 9.761, 6.029], [5.85, 1.763, 4.452], [3.935, 1.961, 6.694], [3.134, 2.233, 0.42], [6.174, 8.1, 1.984], [4.681, 0.071, 3.246], [4.235, 4.207, 4.333], [8.103, 6.92, 3.654], [9.961, 9.961, 9.469], [8.013, 4.726, 1.249], [9.632, 0.537, 1.692], [2.006, 5.787, 3.772], [1.485, 7.343, 1.326]]}}, "run_times": ["melt and quench on the learned potential PET-MAD-S 1.6 (with VASP's single points, to correct its pressure), 6 runs (100 to 101 atoms): 6,797 to 10,748 s each on 4 vCPUs (AMD EPYC).", "r²SCAN+rVV10 relaxation in VASP, 6 runs (100 to 101 atoms): 182 to 859 s each on 16 vCPUs (AMD EPYC, Intel Xeon).", "r²SCAN response to a field in VASP, 4 runs (100 to 101 atoms): 557 to 1,115 s each on 16 vCPUs (AMD EPYC, Intel Xeon).", "r²SCAN+rVV10 force constants in VASP, 4 runs (100 to 101 atoms): 381 to 672 s each on 16 vCPUs (AMD EPYC).", "r²SCAN+rVV10 elastic constants in VASP, 6 runs (100 to 101 atoms): 504 to 815 s each on 16 vCPUs (AMD EPYC, Intel Xeon).", "HSE06 levels in VASP, 4 runs (100 to 101 atoms): 92 to 156 s each on 16 vCPUs (AMD EPYC, Intel Xeon).", "r²SCAN optical spectrum in VASP, 4 runs (100 to 101 atoms): 323 to 648 s each on 16 vCPUs (AMD EPYC, Intel Xeon)."]}